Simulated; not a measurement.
{"formula": "Ba2SiS4", "space_group": "Pnma", "property": "dielectric response", "method": {"name": "r²SCAN perturbation theory for the field, and r²SCAN+rVV10 finite displacements for the vibrations, at 0 K", "program": "dft", "known_error": "In our tests against measurements, in r²SCAN, electronic permittivities of main-group and closed-shell compounds were typically 4% too high (65 crystals), and static ones under 20 were 4% off (85, mostly measured at room temperature)."}, "notes": ["The indices and the reflectance, at normal incidence, hold well below the gap and above the vibrations, and the polarisability is by Clausius and Mossotti's relation. A single permittivity is a mean over directions, and the single index and the reflectance follow from the mean electronic permittivity. The principal indices are listed lowest first, and the birefringence is their spread.", "Tensors have x along a and y in the plane of a and b, and a Born tensor is that of the atom at its site's listed position, with a row for each direction of the field. An element's sites are numbered in the structure's order.", "The listed frequencies are harmonic, at Γ and transverse, with each degenerate set given once. Stability away from Γ wasn't calculated.", "The remaining notes are on the crystal's structure and ground state.", "The gap in r²SCAN+rVV10 is typically 20 to 30% too narrow, by our tests."], "structure": {"cell": {"a": 8.924, "b": 6.758, "c": 12.035}, "sites": [["Ba", "4c", 0.0204, 0.25, 0.1709], ["Ba", "4c", 0.367, 0.25, 0.911], ["Si", "4c", 0.2677, 0.25, 0.5759], ["S", "4c", 0.003, 0.25, 0.9024], ["S", "4c", 0.1911, 0.25, 0.409], ["S", "8d", 0.1747, 0.5058, 0.6475]], "relaxed_in": "r²SCAN+rVV10", "starting_structure": "a calculated one from the Materials Project"}, "values": {"static_permittivity": 14.7, "electronic_permittivity": 4.77, "ionic_permittivity": 9.97, "refractive_index": 2.18, "principal_refractive_indices": [2.147, 2.202, 2.204], "birefringence": 0.057, "reflectance_below_the_gap": 0.138, "electronic_polarisability_Å3_per_formula_unit": 24.1, "static_permittivity_tensor": [[12.4, 0, 0], [0, 17.3, 0], [0, 0, 14.5]], "electronic_permittivity_tensor": [[4.85, 0, 0], [0, 4.86, 0], [0, 0, 4.61]], "born_charges_e": [{"site": "Ba1", "mean": 2.79, "tensor": [[2.85, 0, 0.05], [0, 2.68, 0], [-0.01, 0, 2.86]]}, {"site": "Ba2", "mean": 2.8, "tensor": [[3.11, 0, -0.05], [0, 2.76, 0], [-0.03, 0, 2.54]]}, {"site": "Si", "mean": 2.73, "tensor": [[2.89, 0, 0.16], [0, 2.93, 0], [0.16, 0, 2.38]]}, {"site": "S1", "mean": -2.05, "tensor": [[-2.98, 0, 0], [0, -1.6, 0], [0.08, 0, -1.58]]}, {"site": "S2", "mean": -2.12, "tensor": [[-1.91, 0, -0.34], [0, -1.77, 0], [-0.29, 0, -2.68]]}, {"site": "S3", "mean": -2.08, "tensor": [[-1.98, 0.23, 0.18], [0.31, -2.51, -0.47], [0.09, -0.47, -1.76]]}], "infrared_active_frequencies_cm-1": [33, 41, 60, 67, 72, 77, 89, 90, 106, 113, 127, 130, 131, 146, 152, 158, 183, 202, 211, 245, 247, 248, 264, 264, 419, 423, 530, 536, 542, 552, 558], "permittivity_that_each_adds": [0.62, 0.49, 0.75, 1.63, 0.16, 0.08, 1.7, 0.25, 0.27, 1.01, 0.48, 0.39, 0.42, 0.49, 0.04, 0.43, 0.03, 0.0, 0.0, 0.05, 0.0, 0.03, 0.09, 0.0, 0.0, 0.0, 0.16, 0.2, 0.2, 0.0, 0.0], "other_optical_frequencies_cm-1": [34, 41, 42, 51, 55, 57, 61, 64, 64, 71, 73, 74, 76, 80, 90, 90, 103, 105, 108, 112, 114, 123, 124, 126, 134, 136, 139, 156, 168, 184, 191, 195, 198, 202, 243, 243, 244, 244, 247, 268, 269, 421, 422, 512, 521, 538, 541, 542, 546, 554], "highest_polar_longitudinal_frequency_cm-1": 577}, "ground_state": {"method": "r²SCAN+rVV10", "program": "dft", "energy_above_hull_meV_per_atom": 0, "magnetic_order": "none"}, "notes_on_the_results": {"notes": ["Of the 9.97 that the ions add to the mean permittivity, 1.70 comes from the vibration at 89 cm⁻¹ (kinetic energy 79% S and 17% Ba), 1.63 from that at 67 cm⁻¹ (69% S and 28% Ba) and 1.01 from that at 113 cm⁻¹ (50% Ba and 45% S). The lowest vibration that adds 0.1 or more is at 33 cm⁻¹ (65% Ba and 29% S), and adds 0.62. The polar vibrations' mean frequency, weighted by what each adds and taken over inverse squares, is 72 cm⁻¹.", "The lowest optical vibration's kinetic energy is 65% Ba and 29% S, and the highest one's 58% Si and 42% S.", "The structure's symmetry forbids piezoelectricity."]}, "run_times": {"this_property": ["r²SCAN+rVV10 finite-difference Γ-point phonons with their ground state (28 atoms, 18 k-points): 2.9 min on 16 vCPUs (AMD EPYC).", "r²SCAN DFPT permittivity and Born charges with their ground state (28 atoms, 18 k-points, 18-point k-mesh for the density and further k-points of its own for the field's response): 80 s on 16 vCPUs (AMD EPYC).", "Together these used 67 vCPU-minutes."]}}